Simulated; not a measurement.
{"formula": "K2Ag2HgCl6", "space_group": "C2/m", "property": "spin–orbit splittings at the band edges", "method": {"name": "r²SCAN with spin–orbit coupling", "program": "dft", "known_error": "In our tests on 11 semiconductors with no atom heavier than tellurium, r²SCAN's split-off energies were typically 5% under the measured ones (in Carrier and Wei, arXiv:cond-mat/0403409), while its gaps are usually too narrow, and its spin splittings have had only one test against measurement (Sakano et al., arXiv:1205.3005)."}, "notes": ["The bands, and so the gap, were made self-consistent with spin–orbit coupling, with no atom moved.", "The crystal has an inversion, which with time reversal keeps every level twofold, so no band's spins are split.", "Coordinates of k are in the reciprocal axes of the conventional cell.", "The remaining notes are on the crystal's structure and ground state.", "r²SCAN+rVV10 puts Cu's and Ag's filled d levels too high, so such a compound's gap is typically 1 to 2 eV too narrow, and can close."], "values": {"r²SCAN_gap_without_the_coupling_eV": 2.26, "r²SCAN_gap_with_the_coupling_eV": 2.24, "valence_top_at": "zone-boundary point k = (0, 1, 0.5)", "conduction_bottom_at": "Γ", "valence_spin_splitting_meV": 0, "valence_spin_splitting_coefficient_α_eV_Å": 0, "conduction_spin_splitting_meV": 0, "conduction_spin_splitting_coefficient_α_eV_Å": 0}, "structure": {"cell": {"a": 7.336, "b": 12.867, "c": 6.475, "beta": 109.03}, "sites": [["K", "4g", 0, 0.3385, 0], ["Ag", "4h", 0, 0.1862, 0.5], ["Hg", "2a", 0, 0, 0], ["Cl", "4i", 0.196, 0, 0.7593], ["Cl", "8j", 0.2321, 0.1618, 0.2765]], "relaxed_in": "r²SCAN+rVV10", "starting_structure": "a calculated one from the Alexandria database"}, "ground_state": {"method": "r²SCAN+rVV10", "program": "dft", "energy_above_hull_meV_per_atom": 45, "magnetic_order": "none"}, "notes_on_the_results": {"notes": ["Without the coupling, neither edge is a threefold level that lies clear of the other bands, so no split-off energy is given."]}, "run_times": {"this_property": ["r²SCAN single point, 2 runs (11 atoms): 13 s (36 k-points) and 36 s (135 k-points) on 4 vCPUs (Intel Xeon).", "r²SCAN single point with band energies (11 atoms, 36 k-points, bands at 65 k-points): 5 s on 16 vCPUs (AMD EPYC).", "r²SCAN single point with band energies (11 atoms, 36 k-points, bands at 21 k-points): 20 s on 4 vCPUs (Intel Xeon).", "r²SCAN+SOC single point with band energies (11 atoms, 36 k-points, with a search for the band edges over many further k-points): 31 s on 16 vCPUs (Intel Xeon).", "Together these used 14 vCPU-minutes."]}}